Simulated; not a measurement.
{"formula": "MgZn3Se4", "space_group": "P-43m", "property": "a dopant's or impurity's charge states, levels and formation energy", "of": {"defect": "interstitial As"}, "series": ["Guests between the atoms in MgZn3Se4 (P-43m)", "As between the atoms in different crystals"], "results": {"r²SCAN": {"method": {"name": "r²SCAN supercell at one k-point, searched from several starting structures in PBEsol, corrected for its size, and set against HSE06's band edges, with the energies of the states that are stable or nearly so from a larger supercell of 96 atoms", "program": "VASP 6.6.1 for the supercells and the alignment of the band edges, and our DFT code for the host's permittivities, gap in HSE06 and competing phases, with our own scripts for the search, the relaxations and the size correction", "known_error": "As it's run here, against 10 measured levels of interstitials (all in Si or Ge), this method was 0.08 eV off on average, or 7% of the gap (18% at worst), where guessing mid-gap is 27% off. Any that it didn't find in the gap (2) count as at its edge. That passed our mark. The tests of the method as it's run here weren't blind: the calculation, and our rules for which values count, were refined after results on those cases had been seen, though nothing was fitted to them. Formation energies were checked only for 8 interstitial 3d metals in Si, and were 0.43 eV (16%) from measured ones on average, and mostly too low.", "formation_energies": "They are VASP's, all lowered by 0.02 eV, which is our DFT code's difference from it on single points at a charge of +1, each with its own elements. That is because VASP's PAW files here are lighter."}, "values": {"host_band_gap_in_HSE06_eV": 2.64, "stable_charges": [3, 1, 0, -1], "further_charges_may_be_stable": true, "transition_levels": [{"charges": "+3/+1", "above_valence_band_eV": 0.38, "below_conduction_band_eV": 2.26}, {"charges": "+1/0", "above_valence_band_eV": 1.68, "below_conduction_band_eV": 0.96}, {"charges": "0/-1", "above_valence_band_eV": 1.77, "below_conduction_band_eV": 0.86}], "formation_energy_with_fermi_level_at_valence_band_top_eV": {"+4": 1.39, "+3": 0.86, "+2": 1.3, "+1": 1.62, "0": 3.29, "-1": 5.07}, "formation_energy_with_fermi_level_in_mid_gap_eV": 2.94, "growth_for_these_energies": {"favours_the_defect": "most", "chemical_potentials_from_elements_at_0_K_eV": {"As": 0.0}, "in_equilibrium_with": ["elemental As"]}, "unpaired_electrons": {"+3": 0, "+1": 0, "0": 1, "-1": 0}, "capture_of_a_carrier": {"charge_before": 0, "captures": "hole", "zero_phonon_line_eV": 1.67, "relaxation_energy_eV": 1.2, "mean_phonon_energy_meV": null, "huang_rhys_factor": null, "classical_barrier_to_nonradiative_capture_eV": null, "emission_peak_if_radiative_eV": null, "emission_width_at_300_K_eV": null}}, "bader_charges": {"method": "Bader's partition of r²SCAN's density in our DFT code, on VASP's structures and spins, in units of e. They are usually much smaller than formal charges.", "by_the_cell's_charge": {"+3": {"guest": 0.6, "nearest_neighbours": [{"element": "Zn", "count": 1, "mean_charge": 0.85, "in_the_perfect_crystal": 0.84}, {"element": "Se", "count": 3, "in_the_perfect_crystal": -1.04}]}, "+1": {"guest": 0.04, "nearest_neighbours": [{"element": "Zn", "count": 1, "mean_charge": 0.7, "in_the_perfect_crystal": 0.84}, {"element": "Se", "count": 2, "mean_charge": -0.83, "in_the_perfect_crystal": -1.04}]}, "0": {"guest": -0.32, "nearest_neighbours": [{"element": "Zn", "count": 2, "mean_charge": 0.77, "in_the_perfect_crystal": 0.84}, {"element": "Se", "count": 1, "mean_charge": -0.76, "in_the_perfect_crystal": -1.04}]}, "−1": {"guest": -0.68, "nearest_neighbours": [{"element": "Mg", "count": 1, "mean_charge": 1.65, "in_the_perfect_crystal": 1.64}, {"element": "Zn", "count": 2, "mean_charge": 0.75, "in_the_perfect_crystal": 0.84}, {"element": "Se", "count": 1, "mean_charge": -0.89, "in_the_perfect_crystal": -1.04}]}}}, "second_code": {"method": "Our DFT code repeated the stable states in r²SCAN as single points on VASP's structures and spins, with its own PAW files and its own energies of the elements. It then searched each for a lower electronic state, with the spin free and the atoms held. The structures, the band edges, any change in a larger supercell and any hydrogen-like estimate are taken from the first calculation, so those aren't checked.", "levels_above_valence_band": {"(+3/+1)": {"VASP_eV": 0.38, "dft_eV": 0.39, "difference_as_percent_of_the_gap": 0.4}, "(+1/0)": {"VASP_eV": 1.68, "dft_eV": 1.69, "difference_as_percent_of_the_gap": 0.6}, "(0/−1)": {"VASP_eV": 1.77, "dft_eV": 1.77, "difference_as_percent_of_the_gap": -0.1}}, "formation_energy_from_the_elements_in_mid_gap": {"VASP_eV": 2.96, "dft_eV": 2.94, "difference_as_percent": -0.7}, "search_by_charge": {"+3": "It found no state more than 0.05 eV lower.", "+1": "It found no state more than 0.05 eV lower.", "0": "It found no state more than 0.05 eV lower.", "−1": "It found no state more than 0.05 eV lower."}}, "g0w0": {"method": "Our DFT code ran G₀W₀ from r²SCAN, without spin–orbit coupling, on the host's own cell, with a k-mesh of 3×3×3, and on the defect's closed shells, with the supercell's 48 sites and one k-point. A closed shell's quasiparticle gives the level with the atoms held, and our own code corrects that for the cell's size, taking its charge as a point. VASP's energy of the relaxation that follows is added where an electron leaves, and subtracted where one arrives. A level that takes several electrons at once is the mean of its steps. These levels weren't converged in the cell's size or checked against measurements, and a d or f level can depend strongly on the functional from which G₀W₀ starts.", "host's_gap_eV": 3.07, "levels": {"(+3/+1)": {"r²SCAN's_level_as_percent_of_HSE06's_gap": 14, "G₀W₀'s_level_above_its_valence_band_eV": 0.58, "as_percent_of_its_gap": 19, "steps": [{"from_charge": 3, "to_charge": 2, "G₀W₀'s_level_with_the_atoms_held_eV": 1.71, "r²SCAN's_relaxation_energy_eV": 0.97, "change_in_a_larger_supercell_eV": -0.01}, {"from_charge": 1, "to_charge": 2, "G₀W₀'s_level_with_the_atoms_held_eV": -0.01, "r²SCAN's_relaxation_energy_eV": 0.35, "change_in_a_larger_supercell_eV": 0.08}]}, "(+1/0)": {"r²SCAN's_level_as_percent_of_HSE06's_gap": 63, "G₀W₀'s_level_above_its_valence_band_eV": 2.04, "as_percent_of_its_gap": 66, "steps": [{"from_charge": 1, "to_charge": 0, "G₀W₀'s_level_with_the_atoms_held_eV": 3.22, "r²SCAN's_relaxation_energy_eV": 1.15, "doubt": "Relaxed from its copy nearest the initial structure, the final state lies 0.12 eV higher in this supercell, so the relaxation energy is unsure by at least that difference.", "change_in_a_larger_supercell_eV": -0.03}]}, "(0/−1)": {"r²SCAN's_level_as_percent_of_HSE06's_gap": 67, "G₀W₀'s_level_above_its_valence_band_eV": 2.02, "as_percent_of_its_gap": 66, "steps": [{"from_charge": -1, "to_charge": 0, "G₀W₀'s_level_with_the_atoms_held_eV": 1.49, "r²SCAN's_relaxation_energy_eV": 0.49, "change_in_a_larger_supercell_eV": 0.04}]}}}}, "HSE06": {"method": {"name": "HSE06 supercell at one k-point, with the atoms relaxed from where r²SCAN left them after a search in PBEsol, and corrected for its size, with r²SCAN's changes of energy in a larger supercell of 96 atoms", "program": "Our DFT code, after the semilocal runs in VASP 6.6.1, with our own scripts for the search, the relaxations and the size correction", "known_error": "As it's run here, against 9 measured levels of interstitials (all in Si or Ge), this method was 0.13 eV off on average, or 12% of the gap (28% at worst), where guessing mid-gap is 26% off. Any that it didn't find in the gap (2) count as at its edge. That missed our pass mark, since it lacked over a fifth of the levels. It gave no value for 1 more. The tests of the method as it's run here weren't blind: the calculation, and our rules for which values count, were refined after results on those cases had been seen, though nothing was fitted to them."}, "values": {"host_band_gap_eV": 2.64, "stable_charges": [3, 1, -1], "further_charges_may_be_stable": true, "transition_levels": [{"charges": "+3/+1", "above_valence_band_eV": 0.44, "below_conduction_band_eV": 2.2}, {"charges": "+1/-1", "above_valence_band_eV": 1.76, "below_conduction_band_eV": 0.88}]}}, "DD-RSH-CAM": {"method": {"name": "DD-RSH-CAM supercell at one k-point, with the atoms relaxed from where r²SCAN left them after a search in PBEsol, and corrected for its size, with r²SCAN's changes of energy in a larger supercell of 96 atoms", "program": "Our DFT code, after the semilocal runs in VASP 6.6.1, with our own scripts for the search, the relaxations and the size correction", "known_error": "As it's run here, against 9 measured levels of interstitials (all in Si or Ge), this method was 0.23 eV off on average, or 20% of the gap (54% at worst), and mostly too high, where guessing mid-gap is 26% off. Any that it didn't find in the gap (2) count as at its edge. That missed our pass mark, since it lacked over a fifth of the levels. It gave no value for 1 more. The tests of the method as it's run here weren't blind: the calculation, and our rules for which values count, were refined after results on those cases had been seen, though nothing was fitted to them."}, "values": {"host_band_gap_eV": 3.37, "stable_charges": [3, 1, -1], "further_charges_may_be_stable": true, "transition_levels": [{"charges": "+3/+1", "above_valence_band_eV": 0.84, "below_conduction_band_eV": 2.54}, {"charges": "+1/-1", "above_valence_band_eV": 2.13, "below_conduction_band_eV": 1.24}]}}}, "formation_energy_from_the_elements_in_mid_gap": {"about": "The guest comes from its element at 0 K, and any atom that it replaces returns to its own, so no compound limits their chemical potentials. The Fermi level is in the middle of HSE06's gap, and each method has its own lowest charge there. The elements have r²SCAN's structures and magnetic orders in each method, but for weak moments and moves worth under 0.05 eV, and any change that r²SCAN found in a larger supercell is added in each. Unless it's noted otherwise, the r²SCAN and rev-vdW-DF2 values are VASP's, shifted by our DFT code's difference from it on single points in r²SCAN. The HSE06 value comes from the same code and supercells as its levels, with no dispersion forces. The rev-vdW-DF2 value comes from single points in VASP on r²SCAN's structures and spins, at each charge within 0.5 eV of the lowest in r²SCAN. HSE06's and rev-vdW-DF2's formation energies haven't been checked against measurements.", "r²SCAN": {"program": "VASP, shifted towards our DFT code", "charge": 1, "energy_eV": 2.94}, "HSE06": {"program": "our DFT code", "charge": 1, "energy_eV": 3.0, "by_charge_with_fermi_level_at_valence_band_top_eV": {"+3": 0.8, "+1": 1.68, "−1": 5.2}}, "rev-vdW-DF2": {"program": "VASP, shifted towards our DFT code", "charge": 1, "energy_eV": 2.76}, "agreement": {"on_the_sign": "they agree", "spread_eV": 0.24, "spread_as_percent_of_the_mean_size": 8}}, "explaining_quantities": {"about": "These are for the first supercell, and the charges that came out stable, except those whose energy is only an estimate. Each functional relaxes from the last one's structure, and stops once it's predicted to gain under 8 meV more (16 in r²SCAN, after its first step), so distances may be a few hundredths of an Å off its own minimum, or still the last one's. One k-point can split bonds that should be equal, by as much as 6% for a soft centre in a narrow gap, and so a splitting of that size doesn't show a real distortion. A guest's move off its site may be false too. Orbitals are Kohn–Sham ones at the supercell's one k-point, which misses the band edges, and count from that functional's own valence-band top with no correction for the cell's charge, so they aren't transition levels. The nearest atoms needn't all be bonded.", "host_band_edges_on_r²SCAN's_structure_with_the_mean_potentials_aligned": {"r²SCAN": {"valence_band_top_eV": 0.0, "conduction_band_bottom_eV": 2.12}, "HSE06": {"valence_band_top_eV": -0.35, "conduction_band_bottom_eV": 2.29}}, "host_static_permittivity_in_r²SCAN_principal_values": [8.8, 8.8, 8.8], "r²SCAN": {"moments_and_shares": "within VASP's atomic spheres", "by_charge": {"+3": {"nearest_atoms_Å": {"Se": [2.41, 2.54, 2.54], "Zn": [2.92]}, "largest_move_of_a_host_atom_Å": 2.14, "the_cell's_moment_μB": 0, "highest_filled_orbital": {"eV": -0.46, "percent_on_the_guest": 0}, "lowest_empty_orbital": {"eV": 1.72, "percent_on_the_guest": 41}}, "+1": {"nearest_atoms_Å": {"Zn": [2.32], "Se": [2.43, 2.44], "Mg": [3.07]}, "largest_move_of_a_host_atom_Å": 1.22, "the_cell's_moment_μB": 0, "highest_filled_orbital": {"eV": 0.3, "percent_on_the_guest": 29}, "lowest_empty_orbital": {"eV": 2.44, "percent_on_the_guest": 40}}, "0": {"nearest_atoms_Å": {"Se": [2.3], "Zn": [2.38, 2.45], "Mg": [2.9]}, "largest_move_of_a_host_atom_Å": 1.35, "the_cell's_moment_μB": 1, "moment_on_the_guest_μB": 0.3, "highest_filled_orbital": {"eV": 0.57}, "lowest_empty_orbital": {"eV": 1.53, "percent_on_the_guest": 46}}, "-1": {"nearest_atoms_Å": {"Zn": [2.34, 2.4], "Se": [2.39], "Mg": [2.56]}, "largest_move_of_a_host_atom_Å": 1.46, "the_cell's_moment_μB": 0, "highest_filled_orbital": {"eV": 1.03, "percent_on_the_guest": 35}, "lowest_empty_orbital": {"eV": 3.51, "percent_on_the_guest": 4}}}}, "HSE06": {"moments_and_shares": "Hirshfeld's and Voronoi's, in our DFT code", "by_charge": {"+3": {"nearest_atoms_Å": {"Se": [2.38, 2.49, 2.49], "Zn": [2.95]}, "largest_move_of_a_host_atom_Å": 2.15, "the_cell's_moment_μB": 0, "highest_filled_orbital": {"eV": -0.47, "percent_on_the_guest": 3}, "lowest_empty_orbital": {"eV": 2.46, "percent_on_the_guest": 34}}, "+1": {"nearest_atoms_Å": {"Zn": [2.35], "Se": [2.42, 2.43], "Mg": [3.05]}, "largest_move_of_a_host_atom_Å": 1.22, "the_cell's_moment_μB": 0, "highest_filled_orbital": {"eV": 0.34, "percent_on_the_guest": 30}, "lowest_empty_orbital": {"eV": 3.13, "percent_on_the_guest": 34}}, "-1": {"nearest_atoms_Å": {"Zn": [2.36, 2.4], "Se": [2.4], "Mg": [2.55]}, "largest_move_of_a_host_atom_Å": 1.47, "the_cell's_moment_μB": 0, "highest_filled_orbital": {"eV": 1.07, "percent_on_the_guest": 35}, "lowest_empty_orbital": {"eV": 4.08, "percent_on_the_guest": 4}}}}, "DD-RSH-CAM": {"moments_and_shares": "Hirshfeld's and Voronoi's, in our DFT code", "by_charge": {"+3": {"nearest_atoms_Å": {"Se": [2.38, 2.48, 2.48], "Zn": [2.97]}, "largest_move_of_a_host_atom_Å": 2.16, "the_cell's_moment_μB": 0, "highest_filled_orbital": {"eV": -0.45, "percent_on_the_guest": 7}, "lowest_empty_orbital": {"eV": 3.07, "percent_on_the_guest": 34}}, "+1": {"nearest_atoms_Å": {"Zn": [2.37], "Se": [2.41, 2.41], "Mg": [3.04]}, "largest_move_of_a_host_atom_Å": 1.25, "the_cell's_moment_μB": 0, "highest_filled_orbital": {"eV": 0.46, "percent_on_the_guest": 32}, "lowest_empty_orbital": {"eV": 3.78, "percent_on_the_guest": 34}}, "-1": {"nearest_atoms_Å": {"Zn": [2.38, 2.42], "Se": [2.38], "Mg": [2.55]}, "largest_move_of_a_host_atom_Å": 1.46, "the_cell's_moment_μB": 0, "highest_filled_orbital": {"eV": 1.21, "percent_on_the_guest": 36}, "lowest_empty_orbital": {"eV": 4.77, "percent_on_the_guest": 2}}}}}, "structure": {"host": {"relaxed_in": "r²SCAN", "relaxed_by": "our DFT code", "cell": {"a": 5.738}, "sites": [["Mg", "1a", 0, 0, 0], ["Zn", "3c", 0, 0.5, 0.5], ["Se", "4e", 0.2562, 0.2562, 0.2562]], "starting_structure": "an ordered model of a disordered alloy, made by putting other elements into a structure from the Materials Project or the Crystallography Open Database and relaxing it with the learned potential PET-OMat"}, "defect_in_r²SCAN": {"supercell_vectors_Å": [[-5.738, -5.738, 5.738], [-5.738, 5.738, 5.738], [-5.738, 0.0, -11.475]], "the_16_nearest_atoms_from_the_guest_by_charge_Å": {"+3": [["Se", 2.32, 0.44, 0.45], ["Se", -0.55, -2.44, 0.39], ["Se", -0.58, 0.39, -2.44], ["Zn", 0.9, 1.96, 1.98], ["Zn", -2.11, -1.04, 1.94], ["Zn", -2.15, 1.95, -1.05], ["Mg", -0.32, -2.28, -2.32], ["Se", -0.64, 3.22, 0.45], ["Se", -0.65, 0.46, 3.23], ["Se", -3.38, 0.33, 0.33], ["Se", 2.25, -2.47, -2.46], ["Zn", 3.77, 1.88, -1.12], ["Zn", 3.74, -1.16, 1.9], ["Zn", 0.92, 1.88, -3.9], ["Zn", 1.0, -3.94, 1.89], ["Se", 2.27, 3.26, -2.45]], "+1": [["Zn", -0.64, -2.14, 0.64], ["Se", 0.88, 0.94, 2.06], ["Se", -2.08, 0.93, -0.88], ["Mg", 2.08, -0.83, -2.1], ["Se", 0.97, -2.9, -1.0], ["Zn", -0.57, 2.16, -2.44], ["Zn", 2.43, 2.19, 0.55], ["Se", 0.83, 3.45, -0.85], ["Se", 3.72, 0.5, -0.68], ["Se", 0.64, 0.49, -3.75], ["Mg", 2.23, -0.9, 3.37], ["Mg", -3.39, -0.9, -2.24], ["Se", -2.21, -2.78, 2.19], ["Zn", -0.74, 2.14, 3.55], ["Zn", -3.58, 2.15, 0.71], ["Se", -2.1, 3.51, 2.08]], "0": [["Se", 1.23, -1.94, 0.05], ["Zn", -1.22, 0.67, 1.94], ["Zn", 1.83, 0.84, -1.39], ["Mg", -0.98, -2.44, -1.2], ["Se", -2.59, 2.07, 0.37], ["Se", 0.39, 2.16, -2.84], ["Se", -2.46, -0.87, -2.59], ["Se", 3.19, 1.92, 0.38], ["Mg", -1.05, 3.42, -1.15], ["Se", 0.35, 1.99, 3.26], ["Zn", 2.03, -2.76, 2.12], ["Zn", -3.84, 0.58, -1.13], ["Se", -2.51, -0.93, 3.17], ["Zn", -1.06, 0.57, -4.02], ["Zn", 1.78, 3.36, 1.8], ["Se", 3.19, -0.79, -2.63]], "-1": [["Zn", -0.88, 0.77, 2.03], ["Se", 1.57, -1.8, 0.15], ["Zn", 1.87, 0.93, -1.18], ["Mg", -0.78, -2.19, -1.08], ["Se", -2.43, 2.13, 0.46], ["Se", -2.38, -0.82, -2.6], ["Se", 0.55, 2.26, -2.77], ["Mg", -0.9, 3.47, -1.06], ["Zn", -3.66, 0.65, -1.07], ["Se", 3.32, 2.04, 0.51], ["Zn", -0.92, 0.65, -3.92], ["Se", -2.36, -0.78, 3.24], ["Zn", 2.21, -2.64, 2.22], ["Se", 0.44, 2.2, 3.46], ["Se", 3.3, -0.61, -2.58], ["Se", -2.3, -3.66, 0.34]]}}}, "notes": {"on all the methods": ["Charges from +5 to −3 were calculated, in a supercell of 48 atoms whose images lie 9.9 Å apart. There, at one mean-value k-point, away from Γ, VASP relaxed 208 defect structures with PBEsol, and then, with r²SCAN, the best at each charge that the defect held. A relaxation stops, often at its first step in the second functional, once it is predicted to gain under 4 meV more in the first or 8 meV in the second (16 after its first step), and that gain is counted. One that runs out of steps may have up to 50 meV left. The size correction (after Kumagai and Oba) uses a static permittivity of 8.8. Of the structures in PBEsol, 120 began from random places, at charges of +3, +2, +1, 0 and −1. An earlier best structure at each such charge was also relaxed further in PBEsol, towards a tolerance of 0.2 meV. Where PBEsol left other forms near the best there, the lowest few were relaxed in r²SCAN too. Last, 15 in PBEsol began from the best structure of a nearby charge. That stage found no clearly lower state that is counted. Since the first supercell's size can decide between close structures, five more of them, at charges of +3, +1 and −1, were relaxed in r²SCAN in a larger one too. No clearly lower state came of that.", "Only its likeliest places and some random ones were calculated, so a lower one may have been missed.", "A guest that takes a host atom's site, and leaves that atom between the others, can count as this defect too, but the search often misses such forms. The values aren't compared with those of the two as separate defects, which may cost less.", "At a charge of +3 it has pushed one Mg so far that it may have taken that atom's site, and left that atom as the interstitial. The two may then cost less apart.", "Only the nearest neighbours are listed, so longer bonds may be left out.", "Every value leaves out spin–orbit coupling, which in r²SCAN narrows the host's gap by 0.12 eV (6%).", "The host was relaxed with its symmetry kept. On a coarser k-mesh that both codes took, VASP's gap with the supercell's PAW files differs from our DFT code's in HSE06 by −0.017 eV (−0.7%), and in DD-RSH-CAM by −0.040 eV (−1.2%).", "DD-RSH-CAM's share of exact exchange comes from the electronic permittivity in r²SCAN, and wasn't made self-consistent. Fitted to the screening in the random-phase approximation on r²SCAN's bands, its inverse range is 1.21 Å⁻¹.", "The search can still miss a lower structure. In 91 settled defects of a random sample, twelve further random starting structures at each charge that they held lowered the least energy at some Fermi level by over 0.1 eV in 11, in r²SCAN's first supercell. The median of those falls was 0.4 eV (17% of the gap), and the largest 1.9 eV. Counting unstable charges too, 27 of 424 states fell by over 0.1 eV. This record's search had one more round than was tested there, and how often that still misses a structure wasn't measured.", "To scale any error here, 0.1 eV is 3.8% of this crystal's gap in HSE06. The tests and other runs of ours that the methods' notes cite mostly used earlier builds of the programs."], "on r²SCAN": ["Aligned by the mean electrostatic potential, HSE06's valence-band top lies 0.35 eV below r²SCAN's, and its conduction-band bottom 0.17 eV above r²SCAN's, whose gap is 2.12 eV with the supercell's settings. Unless it is said below, a deep level stays put while those edges move, so its depth changes by that edge's shift.", "With r²SCAN, VASP also relaxed the states that are stable or nearly so in a larger supercell, of 96 atoms whose images lie 14.1 Å apart, and corrected them likewise. That changed their energies by −0.02 eV at +3, −0.03 eV at +2, +0.05 eV at +1, +0.02 eV at 0 and +0.06 eV at −1. The results include those changes, while the structures and the relaxation that follows a capture are the first cell's. Any other charge takes the change of the nearest one that was repeated. Counting from the valence-band top, the first cell alone gave (+3/+1) at 0.35 eV; (+1/0) at 1.70 eV; (0/−1) at 1.74 eV.", "The level (+3/+1) takes more than one electron at once, but there the charge +2 lies 0.06 eV higher, so near that a negative U isn't shown.", "At a charge of −1, it has 2 Zn at 2.34 to 2.40 Å, 1 Se at 2.39 Å and 1 Mg at 2.56 Å, and one Se atom has moved 1.5 Å away from it. At a charge of 0, with one unpaired electron and 54% of the atoms' spin on one As, it has 1 Se at 2.30 Å and 2 Zn at 2.38 to 2.45 Å, and one Se atom has moved 1.4 Å away from it. At a charge of +1, it has 1 Zn at 2.32 Å and 2 Se at 2.44 Å, and one Zn atom has moved 1.2 Å away from it. At a charge of +3, it has 3 Se at 2.41 to 2.54 Å and 1 Zn at 2.92 Å, and one Mg atom has moved 2.1 Å away from it.", "At a charge of 0 the defect can capture a hole from the valence-band top, which frees 1.67 eV. The atoms then rearrange, by 23.3 amu^½ Å in mass-weighted distance, and give 1.20 eV to phonons, so the emission peaks at 0.47 eV. Of that relaxation, 0.06 eV is the correction for the cell's size, mostly for the ions' polarisation beyond it. The motion and its forces are only those within the cell. An atom moves by 1.5 Å or more, even to the nearest copy of the final structure. Any error in HSE06's gap passes into these energies. So this capture's relaxation probably includes a step from one well to another, which one pair of parabolas doesn't describe, and no phonon energy, Huang–Rhys factor, barrier or width is given. The two charges' structures weren't found in matching places and orientations, and copies that are alike in the crystal can differ in energy in this supercell at its one k-point. So the final state was relaxed again from its copy nearest the initial structure, and ended 0.11 eV higher. The relaxation above is to the state as first found, and is unsure by at least that difference, which is 9% of it. By these energies so much of what the capture frees goes to phonons that it would hardly give light, so its peak is only for information. In our tests of an earlier version of this method in GaN, emission peaks were 0.15 to 0.9 eV too low, or 4 to 26% of its gap.", "With the Fermi level at the valence-band top, the formation energy is 2.07 eV at a charge of +5, 9.02 eV at −2 and 12.63 eV at −3. By these runs those charges are never stable, and in a larger cell the defect may not keep them.", "The size correction reaches 3.5 eV in the first supercell, so the energy at a charge of +4 and +3 is less sure. The charge 0 is stable by only 0.05 eV, which is within this method's error, so it may not be stable at all. HSE06 often makes so wide a gap too narrow, by a few tenths of an eV or, in the widest, by over 2 eV, so levels may lie further from one edge or both than is given, and one just inside the true gap may be missed. The edges' error also passes into the formation energies of charged states, and of those with a shallow or localised carrier.", "The chemical potentials rest on energies at 0 K in r²SCAN, by our DFT code, of the elements, the host and any competing phases, each relaxed within its symmetry and searched for lower magnetic states in small cells. Those phases were picked from lists of known and predicted crystals by earlier calculations and learned potentials' estimates, so one may have been missed. Unmeasured cells that seem to be only the host with a little of the guest weren't counted."], "on HSE06": ["Our DFT code then relaxed the perfect cell and nine of the defect's structures in HSE06, on the same lattice. The perfect cell's atoms hardly moved. The valence-band top and the gap of 2.64 eV are HSE06's by our DFT code for the crystal's own cell, whose atoms were relaxed likewise, but on a k-mesh and with its symmetry kept. That hardly changed the gap.", "At each structure's end our DFT code searched for a lower electronic state, with the net spin free. The atoms were held in that search, so it can miss a state that is lower only once they have moved. For the states that count it found none more than 0.03 eV lower.", "With r²SCAN, VASP also relaxed the states that are stable or nearly so in a larger supercell, of 96 atoms whose images lie 14.1 Å apart, and corrected them likewise. That changed their energies by −0.02 eV at +3, −0.03 eV at +2, +0.05 eV at +1, +0.02 eV at 0 and +0.06 eV at −1. HSE06 wasn't run in that cell, and its energies at those charges are given the same changes. Any other charge takes the change of the nearest one that was repeated.", "As the Fermi level rises through the gap, the defect's charge goes from +3 to +1, then −1. (+3/+1) lies 0.44 eV above the valence-band top and 2.20 eV below the conduction-band bottom. It takes more than one electron at once (negative U), and there the charge +2 lies 0.17 eV higher. (+1/−1) lies 1.76 eV above the valence-band top and 0.88 eV below the conduction-band bottom. It takes more than one electron at once, but there the charge 0 lies 0.01 eV higher, so near that a negative U isn't shown.", "Counting from the valence-band top, the study from r²SCAN's energies, in the same gap, has (+3/+1) at 0.38 eV; (+1/0) at 1.67 eV; (0/−1) at 1.77 eV.", "At a charge of −1, it has 2 Zn at 2.36 to 2.40 Å, 1 Se at 2.40 Å and 1 Mg at 2.55 Å, and one Se atom has moved 1.5 Å away from it. At a charge of +1, it has 1 Zn at 2.35 Å, 2 Se at 2.42 Å and 1 Mg at 3.05 Å, and one Zn atom has moved 1.2 Å away from it. At a charge of +3, it has 3 Se at 2.38 to 2.49 Å, and one Mg atom has moved 2.2 Å away from it.", "The defect's own relaxation in HSE06 gained 0.02 eV at +5, 0.02 eV at +4, 0.02 eV at +3, 0.02 eV at +2, 0.02 eV at +1, 0.01 eV at 0, 0.01 eV at −1, 0.01 eV at −2 and 0.01 eV at −3.", "The following capture's numbers are only for information, and aren't settled, since one of its two states isn't counted as stable. At a charge of −1 the defect can capture a hole from the valence-band top, which frees 1.75 eV. The atoms then move, by 4.8 amu^½ Å in mass-weighted distance, and give 0.53 eV to phonons, so the emission peaks at 1.23 eV. Of that relaxation, 0.11 eV is the correction for the cell's size, mostly for the ions' polarisation beyond it. The motion and its forces are only those within the cell. By the forces that set off that motion, the phonons' mean energy is 23 meV, and so the Huang–Rhys factor is 23. That makes the band 0.26 eV wide at half its height in the cold, and 0.40 eV at 300 K. The two states' parabolas cross 0.72 eV up, which is the classical barrier to capture without light. Any error in HSE06's gap passes into these energies. This capture is at the level (0/−1), 1.75 eV above the valence-band top and 0.88 eV below the conduction-band bottom. That isn't among the levels above, since the state at a charge of 0 misses being stable by 0.01 eV where it comes nearest. In that state, with one unpaired electron and 54% of the atoms' spin on one As, it has 1 Se at 2.31 Å and 2 Zn at 2.40 to 2.45 Å, and one Se atom has moved 1.4 Å away from it.", "HSE06 often makes so wide a gap too narrow, by a few tenths of an eV or, in the widest, by over 2 eV, so levels may lie further from one edge or both than is given, and one just inside the true gap may be missed."], "on DD-RSH-CAM": ["Our DFT code then relaxed the perfect cell and nine of the defect's structures in DD-RSH-CAM, on the same lattice. The perfect cell's atoms moved by up to 0.02 Å, which gained 0.03 eV, and the defect's structures were given the same moves beforehand. The valence-band top and the gap of 3.37 eV are DD-RSH-CAM's by our DFT code for the crystal's own cell, whose atoms were relaxed likewise, but on a k-mesh and with its symmetry kept. That widened the gap by 0.01 eV. DD-RSH-CAM's share of exact exchange falls from 100% at short range to 17% at long range, which is the inverse of the crystal's electronic permittivity, and is half way between at 0.4 Å.", "At each structure's end our DFT code searched for a lower electronic state, with the net spin free. The atoms were held in that search, so it can miss a state that is lower only once they have moved. For the states that count it found none more than 0.03 eV lower.", "With r²SCAN, VASP also relaxed the states that are stable or nearly so in a larger supercell, of 96 atoms whose images lie 14.1 Å apart, and corrected them likewise. That changed their energies by −0.02 eV at +3, −0.03 eV at +2, +0.05 eV at +1, +0.02 eV at 0 and +0.06 eV at −1. DD-RSH-CAM wasn't run in that cell, and its energies at those charges are given the same changes. Any other charge takes the change of the nearest one that was repeated.", "As the Fermi level rises through the gap, the defect's charge goes from +3 to +1, then −1. (+3/+1) lies 0.84 eV above the valence-band top and 2.54 eV below the conduction-band bottom. It takes more than one electron at once (negative U), and there the charge +2 lies 0.21 eV higher. (+1/−1) lies 2.13 eV above the valence-band top and 1.24 eV below the conduction-band bottom. It takes more than one electron at once, but there the charge 0 lies 0.00 eV higher, so near that a negative U isn't shown.", "Counting from the valence-band top, the study from r²SCAN's energies, in HSE06's gap of 2.6 eV, has (+3/+1) at 0.38 eV; (+1/0) at 1.67 eV; (0/−1) at 1.77 eV. That puts (+3/+1) 2.26 eV, (+1/0) 0.96 eV and (0/−1) 0.86 eV below HSE06's conduction-band bottom.", "At a charge of −1, it has 2 Zn at 2.38 to 2.42 Å, 1 Se at 2.38 Å and 1 Mg at 2.55 Å, and one Se atom has moved 1.5 Å away from it. At a charge of +1, it has 1 Zn at 2.37 Å, 2 Se at 2.41 Å and 1 Mg at 3.04 Å, and one Zn atom has moved 1.2 Å away from it. At a charge of +3, it has 3 Se at 2.38 to 2.48 Å, and one Mg atom has moved 2.2 Å away from it.", "At a charge of +5 it can rearrange, but the best such structure that was found misses being stable by 0.42 eV where it comes nearest: it has 4 Se at 2.34 to 2.37 Å, and one Mg atom has moved 3.0 Å away from it.", "The defect's own relaxation in DD-RSH-CAM gained 0.03 eV at +5, 0.02 eV at +4, 0.04 eV at +3, 0.05 eV at +2, 0.04 eV at +1, 0.02 eV at 0, 0.02 eV at −1, 0.02 eV at −2 and 0.01 eV at −3.", "The following capture's numbers are only for information, and aren't settled, since one of its two states isn't counted as stable. At a charge of −1 the defect can capture a hole from the valence-band top, which frees 2.13 eV. The atoms then move, by 5.1 amu^½ Å in mass-weighted distance, and give 0.55 eV to phonons, so the emission peaks at 1.58 eV. Of that relaxation, 0.11 eV is the correction for the cell's size, mostly for the ions' polarisation beyond it. The motion and its forces are only those within the cell. By the forces that set off that motion, the phonons' mean energy is 24 meV, and so the Huang–Rhys factor is 23. That makes the band 0.27 eV wide at half its height in the cold, and 0.41 eV at 300 K. The two states' parabolas cross 1.1 eV up, which is the classical barrier to capture without light. Any error in DD-RSH-CAM's gap passes into these energies. This capture is at the level (0/−1), 2.13 eV above the valence-band top and 1.24 eV below the conduction-band bottom. That isn't among the levels above, since the state at a charge of 0 misses being stable by 0.00 eV where it comes nearest. In that state, with one unpaired electron and 55% of the atoms' spin on one As, it has 1 Se at 2.30 Å and 2 Zn at 2.42 to 2.47 Å, and one Se atom has moved 1.4 Å away from it."]}, "run_times": ["HSE06 single point, with a search for lower states, in our DFT code, 2 runs (48 to 49 atoms): 113 to 243 s each on 8 vCPUs (AMD EPYC, Intel Xeon).", "HSE06 relaxation, with a search for lower states, in our DFT code, 10 runs (48 to 49 atoms): 54 to 690 s each on 8 vCPUs (AMD EPYC, Intel Xeon).", "HSE06 band edges of the host in our DFT code (8 atoms): 8 s on 16 vCPUs (AMD EPYC).", "HSE06 relaxation of the host's own cell in our DFT code (8 atoms): 14 s on 8 vCPUs (AMD EPYC).", "HSE06 band edges of the host in our DFT code (8 atoms): 13 s on 8 vCPUs (AMD EPYC).", "DD-RSH-CAM single point, with a search for lower states, in our DFT code, 2 runs (48 to 49 atoms): 151 to 799 s each on 8 vCPUs (AMD EPYC, Intel Xeon).", "DD-RSH-CAM relaxation, with a search for lower states, in our DFT code, 10 runs (48 to 49 atoms): 108 to 1,114 s each on 8 vCPUs (AMD EPYC, Intel Xeon).", "DD-RSH-CAM band edges of the host in our DFT code (8 atoms): 13 s on 16 vCPUs (AMD EPYC).", "DD-RSH-CAM relaxation of the host's own cell in our DFT code (8 atoms): 32 s on 8 vCPUs (Intel Xeon).", "DD-RSH-CAM band edges of the host in our DFT code (8 atoms): 18 s on 8 vCPUs (Intel Xeon).", "HSE06 single point of a reference in our DFT code (2 atoms): 28 s on 8 vCPUs (AMD EPYC).", "r²SCAN single point, with a search for lower states, in our DFT code, 5 runs (48 to 49 atoms): 40 to 81 s each on 8 vCPUs (AMD EPYC).", "r²SCAN single point of a reference in our DFT code (2 atoms): 5 s on 8 vCPUs (AMD EPYC).", "G₀W₀ of the host in our DFT code (8 atoms): 21 s on 16 vCPUs (Intel Xeon).", "G₀W₀ of a doped supercell in our DFT code, 3 runs (49 atoms): 48 to 145 s each on 16 vCPUs (AMD EPYC)."]}